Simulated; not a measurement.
{"formula": "Ge", "space_group": "Fd-3m", "property": "band gap under pressure", "method": {"name": "r²SCAN, from cells of slightly less and more volume with the shape and atoms relaxed, at 0 K", "program": "dft", "known_error": "In our tests of r²SCAN on nine mostly stiff crystals without moments, the gap's dE/d ln V was on average 1.0 eV from the measured one and its dE/dP 7 meV per GPa, though a soft crystal's error per GPa can be many times that."}, "caution": "The crystal's structure or ground state is in some doubt; see the notes after the results.", "values": {"gap_slope_with_pressure_meV_per_GPa": 135, "gap_slope_with_log_volume_eV": -9.72, "least_direct_gap_slope_with_log_volume_eV": -9.72, "hydrostatic_bulk_modulus_GPa": 71.8}, "measured": ["The measured bulk modulus is 74 GPa, from ultrasonic transit times under pressure, on a single crystal (Gauthier et al., Review of Scientific Instruments, 2003).", "Crystals usually soften as they warm, so a modulus that is measured at room temperature tends to lie below the true one at 0 K.", "Measured: bulk modulus 77 GPa (diamond structure, single crystal).", "Measured: bulk modulus 77.2 GPa.", "Measured: bulk modulus 75.2 GPa (single crystal, 298 K, from single-crystal stiffnesses).", "Measured: pressure slope of the gap 50 meV/GPa (indirect).", "Measured: pressure slope of the gap 50 meV/GPa."], "structure": {"origin_choice": 2, "cell": {"a": 5.673}, "sites": [["Ge", "8a", 0.125, 0.125, 0.125]], "relaxed_in": "r²SCAN", "starting_structure": "a measured one from the Crystallography Open Database"}, "ground_state": {"method": "r²SCAN", "program": "dft", "energy_above_hull_meV_per_atom": 0, "band_gap_eV": 0.37, "magnetic_order": "none"}, "notes_on_the_results": {"notes": ["With 1% less and more volume (steps of 0.01 in ln V), and the shape and atoms relaxed, the pressure changes by +0.74 and −0.70 GPa, which is a bulk modulus of 71.8 GPa.", "The r²SCAN gap changes by +98 meV when squeezed and by −97 meV when stretched, so dE/d ln V is −9.72 eV and dE/dP is 135.4 meV per GPa.", "The gap stays direct, so the least direct gap has nearly the same slope.", "The remaining notes are on the crystal's structure and ground state.", "In r²SCAN, a gap as narrow as this crystal's is often half the real one, or less."]}, "run_times": {"this_property": ["r²SCAN relaxation in a fixed cell, 3 runs (2 atoms, 9×9×9 k-mesh, 1 step): 2 s each on 4 vCPUs, summing to 6 s.", "r²SCAN single point with band energies, 3 runs (2 atoms, 8×8×8 k-mesh, bands at 32 k-points): 1 to 2 s each on 4 vCPUs (AMD EPYC), summing to 5 s.", "Together these used 44 vCPU-seconds."]}}